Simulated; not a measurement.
{"formula": "Ga2SeS2", "space_group": "I4_1md", "property": "electronic permittivity and Born charges", "method": {"name": "HSE06 perturbation theory, with the ions held, on the structure from r²SCAN+rVV10", "program": "dft", "known_error": "In our tests of HSE06 on 19 crystals without moments, the electronic permittivity was typically 2% from the measured one, and at worst 35% too low."}, "notes": ["The indices and the reflectance, at normal incidence, hold well below the gap and above the vibrations, and the polarisability is by Clausius and Mossotti's relation. A single permittivity is a mean over directions, and the single index and the reflectance follow from the mean electronic permittivity. The principal indices are listed lowest first, and the birefringence is their spread.", "Tensors have x along a and y in the plane of a and b, and a Born tensor is that of the atom at its site's listed position, with a row for each direction of the field.", "The structure's stability wasn't tested in HSE06.", "The remaining notes are on the crystal's structure and ground state.", "The gap in r²SCAN+rVV10 is typically 20 to 30% too narrow, by our tests."], "caution": "Some of these results are doubtful; see the notes after them.", "structure": {"cell": {"a": 6.854, "c": 10.354}, "sites": [["Ga", "8b", 0, 0.2292, 0], ["Se", "4a", 0, 0, 0.6108], ["S", "8b", 0, 0.252, 0.2198]], "relaxed_in": "r²SCAN+rVV10", "starting_structure": "a calculated one from the Open Quantum Materials Database"}, "values": {"electronic_permittivity": 4.93, "refractive_index": 2.22, "principal_refractive_indices": [2.18, 2.241, 2.241], "birefringence": 0.061, "reflectance_below_the_gap": 0.144, "electronic_polarisability_Å3_per_formula_unit": 16.5, "electronic_permittivity_tensor": [[5.02, 0, 0], [0, 5.02, 0], [0, 0, 4.75]], "born_charges_e": [{"site": "Ga", "mean": 2.42, "tensor": [[1.65, 0, 0], [0, 3.37, 0.24], [0, 0.74, 2.25]]}, {"site": "Se", "mean": -1.35, "tensor": [[-2.4, 0, 0], [0, -0.63, 0], [0, 0, -1.02]]}, {"site": "S", "mean": -1.75, "tensor": [[-1.97, 0, 0], [0, -1.53, -0.55], [0, -0.57, -1.74]]}]}, "ground_state": {"method": "r²SCAN+rVV10", "program": "dft", "energy_above_hull_meV_per_atom": 9, "magnetic_order": "none"}, "notes_on_the_results": {"notes": ["Those differ slightly, which adds to the error of any difference between the runs, and can by itself fail a check.", "The field's k-mesh was a little too coarse. So HSE06's response is corrected by two thirds of the change that r²SCAN shows from that mesh to a converged one, since HSE06's electronic permittivity changed by about that share in our tests. Uncorrected, the mean electronic permittivity is 4.81."]}, "run_times": {"this_property": ["HSE06 single point (10 atoms, 16 k-points): 9 s on 16 vCPUs (AMD EPYC).", "HSE06 DFPT permittivity and Born charges with their ground state (10 atoms, 16 k-points): 4.0 min on 16 vCPUs (AMD EPYC).", "r²SCAN DFPT permittivity and Born charges with their ground state (10 atoms, 16 k-points): 71 s on 4 vCPUs (AMD EPYC).", "r²SCAN DFPT permittivity and Born charges with their ground state (10 atoms, 75 k-points, further k-points of its own for the field's response): 14 s on 16 vCPUs (AMD EPYC).", "Together these used 75 vCPU-minutes."]}}